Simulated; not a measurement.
{"formula": "NbVCSe2", "space_group": "P3m1", "property": "electric field gradients and quadrupole couplings", "method": {"name": "r²SCAN+rVV10", "program": "dft", "known_error": "In our tests on 74 crystals, 83 quadrupole couplings of various elements lay typically 10% from the measured ones, and within 25% four times in five, though small ones can be far off."}, "notes": ["The gradients are for atoms at rest. Vzz is the tensor's principal value of largest size. A coupling is the size of eQVzz/h, for the isotope's tabulated quadrupole moment Q (Stone, IAEA, INDC(NDS)-0833, 2021). A site's number counts its element's sites in the structure's order."], "caution": "Some of these results are doubtful; see the notes after them.", "structure": {"cell": {"a": 3.226, "c": 8.951}, "sites": [["Nb", "1a", 0, 0, 0], ["V", "1b", "1/3", "2/3", 0.2473], ["C", "1c", "2/3", "1/3", 0.1349], ["Se", "1a", 0, 0, 0.4348], ["Se", "1b", "1/3", "2/3", 0.7963]], "relaxed_in": "r²SCAN+rVV10", "starting_structure": "a calculated one from the Open Quantum Materials Database"}, "values": {"sites": {"Nb": {"Vzz_1e21_V_per_m2": -1.65, "asymmetry": 0.0, "Vzz_axis": "along c", "isotope": "93Nb", "quadrupole_coupling_size_MHz": 12.7, "highest_NQR_line_MHz": 2.12}, "V": {"Vzz_1e21_V_per_m2": -1.76, "asymmetry": 0.0, "isotope": "51V", "quadrupole_coupling_size_MHz": 2.21, "highest_NQR_line_MHz": 0.473}, "C": {"Vzz_1e21_V_per_m2": 0.35, "asymmetry": 0.0}, "Se1": {"Vzz_1e21_V_per_m2": -14.1, "asymmetry": 0.0}, "Se2": {"Vzz_1e21_V_per_m2": -8.11, "asymmetry": 0.0}}}, "ground_state": {"method": "r²SCAN+rVV10", "program": "dft", "energy_above_hull_meV_per_atom": 95, "magnetic_order": "none"}, "notes_on_the_results": {"notes": ["By Löwdin's projections, Nb's d orbitals hold 4.09 electrons, and dxy + dx²−y² − (dxz + dyz)/2 − dz² is 0.00, with z along the axis of Vzz. These counts move charge from anions to cations, so they compare only between sites with like neighbours, and to about 0.03 electron. A positive imbalance makes Vzz more positive, but uneven p orbitals, which aren't counted, often outweigh it.", "At V, C, Se1 and Se2, a coarser mesh of k-points may change the gradient by up to a quarter, or by 0.04 × 10²¹ V/m² where it is small."]}, "run_times": {"this_property": ["r²SCAN+rVV10 single point with electric field gradients, 2 runs (5 atoms): 13 s (2,800 k-points) and 18 s (5,625 k-points) on 16 vCPUs (AMD EPYC).", "r²SCAN+rVV10 single point (5 atoms, 1,125 k-points): 22 s on 4 vCPUs (AMD EPYC).", "Together these used 9.7 vCPU-minutes."]}}